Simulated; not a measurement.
{"formula": "Y3Rh2Cu", "space_group": "P4/mmm", "property": "electric field gradients and quadrupole couplings", "method": {"name": "r²SCAN", "program": "dft", "known_error": "In our tests on 74 crystals, 83 quadrupole couplings of various elements lay typically 10% from the measured ones, and within 25% four times in five, though small ones can be far off."}, "notes": ["The gradients are for atoms at rest. Vzz is the tensor's principal value of largest size. A coupling is the size of eQVzz/h, for the isotope's tabulated quadrupole moment Q (Stone, IAEA, INDC(NDS)-0833, 2021). A site's number counts its element's sites in the structure's order."], "caution": "Some of these results are doubtful; see the notes after them.", "structure": {"cell": {"a": 3.412, "c": 10.446}, "sites": [["Y", "1a", 0, 0, 0], ["Y", "2g", 0, 0, 0.3285], ["Rh", "2h", 0.5, 0.5, 0.1656], ["Cu", "1d", 0.5, 0.5, 0.5]], "relaxed_in": "r²SCAN", "starting_structure": "a calculated one from the Open Quantum Materials Database"}, "values": {"sites": {"Y1": {"Vzz_1e21_V_per_m2": -1.25, "asymmetry": 0.0}, "Y2": {"Vzz_1e21_V_per_m2": -2.0, "asymmetry": 0.0}, "Rh": {"Vzz_1e21_V_per_m2": 0.47, "asymmetry": 0.0}, "Cu": {"Vzz_1e21_V_per_m2": 0.7, "asymmetry": 0.0, "Vzz_axis": "along c", "isotope": "63Cu", "quadrupole_coupling_size_MHz": 3.72, "highest_NQR_line_MHz": 1.86}}}, "ground_state": {"method": "r²SCAN", "program": "dft", "energy_above_hull_meV_per_atom": 24, "magnetic_order": "none"}, "notes_on_the_results": {"notes": ["At Cu, a coarser mesh of k-points changes the gradient by 9%.", "By Löwdin's projections, Cu's d orbitals hold 9.71 electrons, and dxy + dx²−y² − (dxz + dyz)/2 − dz² is −0.01, with z along the axis of Vzz. These counts move charge from anions to cations, so they compare only between sites with like neighbours, and to about 0.03 electron. A positive imbalance makes Vzz more positive, but uneven p orbitals, which aren't counted, often outweigh it.", "At Y1, Y2 and Rh, a coarser mesh of k-points may change the gradient by up to a quarter, or by 0.04 × 10²¹ V/m² where it is small.", "The remaining notes are on the crystal's structure and ground state.", "Another structure of this formula, one from Alexandria in space group P-3m1, lies 8 meV per atom below the crystal."]}, "run_times": {"this_property": ["r²SCAN single point with electric field gradients (6 atoms, 3,240 k-points): 10 s on 16 vCPUs (AMD EPYC).", "r²SCAN single point with electric field gradients (6 atoms, 1,536 k-points): 19 s on 4 vCPUs (AMD EPYC).", "r²SCAN single point (6 atoms, 726 k-points): 12 s on 4 vCPUs (AMD EPYC).", "Together these used 4.7 vCPU-minutes."]}}